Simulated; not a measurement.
{"step": "CH3CHCHC* → CH2CHCHC* + H*", "face": "Mo₃Si(110)", "about": "Part of a network of reactions for the thermal atomic layer deposition of Mo3Si on itself. The slab was cut from the crystal at rev-vdW-DF2's lattice (a = 4.891 Å), and is 6.7 Å thick, with its lowest 44% of atoms held and Si outermost. In rev-vdW-DF2 it had the lowest surface energy of 15 endings of 5 low-index faces that aren't polar, each in its smallest cell, at chemical potentials midway between those of the film's equilibria with its two neighbouring solids. In rev-vdW-DF2's tests of this slab with Cl, CO and an adatom, a finer k-mesh than the energies' moved an energy of adsorption by up to 0.008 eV (0.5%), a wider cell (where the site was the same) by 0.005 eV (0.3%), and more held layers by 0.05 eV (3.1%), where the percentages are of those energies' mean size.", "method": "Plane-wave PAW DFT in our DFT code. rev-vdW-DF2 made the structures and vibrations, from starts that learned potentials proposed, and r²SCAN+rVV10, optB88-vdW and RPBE are single points on those structures. optB88-vdW is close kin to rev-vdW-DF2, so their agreement shows little, and RPBE has no dispersion, so it binds large fragments too weakly. A star marks what is adsorbed. Each fragment is alone in its cell on a clean face, where a film that grows is crowded and rough. Energies are electronic, with no zero-point energy unless they say so. The slab is Mo48Si24, with its lowest 32 atoms held, in a cell of 1.35 nm² by 25 Å, with a dipole correction. Its k-mesh is 2×2 shifted for structures and 3×3 shifted for energies, which are extrapolated from a Gaussian smearing of 0.2 eV. Each energy had a search for lower electronic states. rev-vdW-DF2's also tested for a magnet, and the other methods have spin only where it found one. Wavenumbers are with the slab held still, so by the reduced mass the stretch of a bond to one of its atoms is too low, by up to about half where that atom is much the lighter. Reactants and products are each at their lowest found, and apart, from runs that aren't among those timed here. Atoms count as bonded within 1.22 times the sum of their covalent radii plus 0.1 Å, and hollows of different stacking aren't told apart.", "search": "The learned potential PET-MAD began 18 scans and 40 guesses with the bonds half made, and refined the lowest, which it also tried at 24 other places. Another learned potential climbed from 32 copies of the lowest tops. DFT tried 3 of the lowest paths, and a lower one may exist. Moves between sites and conformers are taken to be faster than the step. One calculator jumped between all these structures, which is the likely cause of any warning on its trajectory's energy.", "known_errors": ["Against 15 barriers of small molecules on Ru, Rh, Ir and NiAl, derived from measurements (three are those of functionals that match molecular beams, one of them RPBE), the mean absolute error was 0.41 eV (46% of the mean size) in rev-vdW-DF2, 0.50 (55%) in r²SCAN+rVV10, 0.35 (39%) in optB88-vdW and 0.16 (18%) in RPBE. On average rev-vdW-DF2 put the 7 from the gas 0.56 eV (77%) too low, the 5 splittings on the surface 0.29 eV (31%) too low and the 3 recombinations 0.28 eV (22%) too high. In rev-vdW-DF2, 29 differences between them of over 0.2 eV (0.87 on average) were 58% off, and 86% had the right sign. So rev-vdW-DF2 missed our pass mark (0.2 eV and 25%, with differences under 50% off and 85% right in sign). RPBE met it. Trends between faces are barely tested. No measured case had a halogen, a precursor or a large ligand, or was on Mo or a silicide.", "A random 162 steps were searched again on PET-MAD alone, about three times as hard and from another seed. In rev-vdW-DF2 its top was over 0.1 eV lower (about 14% of a typical barrier) in 24, and that much higher in 11. Only 10 of the lower ones were converged saddles that lead to the products, and those were at most 0.5 eV lower.", "As a test of the program alone, VASP made r²SCAN+rVV10 single points on the same structures for 1099 steps of smaller fragments without spin. Its barriers differed from our DFT code's by a mean 0.004 eV (0.6% of their mean size), and by at most 0.03."], "outcome": "The top is a saddle that was converged on DFT's forces, with a negative curvature along its mode. DFT relaxations from its two sides gave the structures before and after it. Those could stop at 0.05 eV/Å, so either may be a shelf and no true minimum.", "top_above_the_reactants_eV": {"rev-vdW-DF2": 1.15, "r²SCAN+rVV10": 1.25, "optB88-vdW": 1.24, "RPBE": 1.38, "range": "0.23 eV, 18% of their mean size (0.10 eV without RPBE)"}, "reaction_energy_eV": {"rev-vdW-DF2": 0.5, "r²SCAN+rVV10": 0.5, "optB88-vdW": 0.56, "RPBE": 0.66, "range": "0.16 eV, 29% of their mean size (0.06 eV without RPBE)", "signs": "agree"}, "rates": {"about": "By transition-state theory, at kT/h over the highest in free energy of the top and the two sides, with no tunnelling, diffusion or count of equivalent paths. Where two fragments meet, a constant is per site, and is to be multiplied by both coverages. The adsorbate's atoms vibrate harmonically on a rigid slab, with imaginary modes and those under 50 cm⁻¹ raised to that, which understates the entropy of what is loosely bound.", "°C": [200, 300, 400], "forward": {"rev-vdW-DF2_zero_point_change_to_the_top_eV": -0.19, "rev-vdW-DF2_prefactor_over_the_top_at_300_°C_per_s": "1.9e+12", "log10_rate_constant_per_s": {"rev-vdW-DF2": [2.0, 3.8, 5.1], "r²SCAN+rVV10": [1.0, 3.0, 4.5], "optB88-vdW": [1.0, 3.0, 4.5], "RPBE": [-0.4, 1.8, 3.4], "range": [2.4, 2.0, 1.7], "range_without_RPBE": [1.0, 0.8, 0.6]}}, "backward": {"rev-vdW-DF2_zero_point_change_to_the_top_eV": -0.09, "rev-vdW-DF2_prefactor_over_the_top_at_300_°C_per_s": "4.1e+12", "log10_rate_constant_per_s": {"rev-vdW-DF2": [6.5, 7.6, 8.4], "r²SCAN+rVV10": [5.6, 6.9, 7.8], "optB88-vdW": [6.2, 7.4, 8.2], "RPBE": [5.9, 7.1, 8.0], "range": [0.9, 0.7, 0.6], "range_without_RPBE": [0.9, 0.7, 0.6]}}}, "in_rev-vdW-DF2": {"apart": {"CH3CHCHC*": "C to 2 Mo and 1 Si; C to 1 Mo; C to 1 Si", "CH2CHCHC*": "C to 2 Mo and 1 Si; C to 1 Mo; C to 1 Si", "H*": "H to 3 Mo"}, "along_the_path": {"before": {"eV_against_the_top_on_the_structures_mesh": -1.14, "parting_C6–H7_Å": 1.11, "bonded": "C to 2 Mo and 1 Si; C to 1 Mo; C to 1 Si"}, "top": {"eV_against_the_top_on_the_structures_mesh": 0.0, "parting_C6–H7_Å": 1.83, "bonded": "C to 2 Mo and 1 Si; C to 1 Mo (×2); C to 1 Si; H to 1 Mo and 1 Si"}, "after": {"eV_against_the_top_on_the_structures_mesh": -0.59, "parting_C6–H7_Å": 3.11, "bonded": "C to 2 Mo and 1 Si; C to 1 Mo (×2); C to 1 Si; H to 1 Mo and 1 Si"}}, "at_the_top": {"bonds_to_the_slab_Å": {"C1–Si(s)": [1.87], "C1–Mo(s)": [2.17, 2.24], "C2–Mo(s)": [2.35], "C4–Si(s)": [1.92], "C6–Mo(s)": [2.35], "H7–Si(s)": [1.79], "H7–Mo(s)": [1.82]}, "own_bonds_Å": {"C1–C2": 1.42, "C2–H3": 1.1, "C2–C4": 1.52, "C4–H5": 1.11, "C4–C6": 1.52, "C6–H8": 1.1, "C6–H9": 1.1}, "bader_charge_e": -2.32, "bader_charges_e": {"C1": -1.17, "C2": -0.14, "H3": 0.03, "C4": -0.56, "H5": 0.02, "C6": -0.23, "H7": -0.28, "H8": 0.01, "H9": -0.0}, "work_function_eV": {"clean": 4.7, "with_it": 4.49}, "d_band_centre_of_the_bonded_atoms_when_clean_eV": -0.28, "largest_move_of_a_slab_atom_Å": 0.22, "wavenumbers_cm-1": "643i 162 225 287 362 375 429 477 516 571 633 754 791 868 963 1008 1037 1113 1176 1191 1323 1379 1478 2848 2924 2971 2977", "structure_Å": "C1 0.00 0.00 0.92; C2 -0.94 0.79 1.62; H3 -1.64 0.33 2.34; C4 -0.68 2.29 1.77; H5 0.02 2.48 2.61; C6 -1.89 3.21 1.81; H7 -3.36 2.60 0.91; H8 -1.59 4.25 2.00; H9 -2.63 2.92 2.59; Mo(s) -1.63 0.30 -0.58; Mo(s) 1.47 0.55 -0.58; Si(s) 0.03 -1.67 0.09; Si(s) 0.06 2.67 0.03; Mo(s) -2.48 3.41 -0.45; Si(s) -3.99 1.22 -0.04"}}, "run_times": ["a search for a fragment's poses with the learned potential PET-MAD (81 atoms): 477 s on 16 vCPUs (Intel Xeon).", "a search for a step's saddles with the learned potential PET-MAD (81 atoms): 903 s on 16 vCPUs (Intel Xeon).", "rev-vdW-DF2 search for a saddle and its ends in our DFT code, with the learned potential PET-MAD choosing the steps (81 atoms): 1,622 s on 16 vCPUs (Intel Xeon).", "rev-vdW-DF2 relaxation of a slab in our DFT code (72 atoms): 31 s on 16 vCPUs (AMD EPYC).", "rev-vdW-DF2 single point on a slab in our DFT code, with a search for lower electronic states, 3 runs (72 to 81 atoms): 15 to 305 s each on 16 vCPUs (AMD EPYC).", "r²SCAN+rVV10 single point on a slab in our DFT code, with a search for lower electronic states, 2 runs (72 to 81 atoms): 108 to 521 s each on 16 vCPUs (AMD EPYC, Intel Xeon).", "optB88-vdW single point on a slab in our DFT code, with a search for lower electronic states, 2 runs (72 to 81 atoms): 43 to 176 s each on 16 vCPUs (AMD EPYC, Intel Xeon).", "RPBE single point on a slab in our DFT code, with a search for lower electronic states, 2 runs (72 to 81 atoms): 35 to 63 s each on 16 vCPUs (AMD EPYC, Intel Xeon).", "searches for saddles and their ends with a learned potential, and not DFT (81 atoms): 28 s on one shared H100.", "rev-vdW-DF2 force constants of an adsorbate by finite differences in our DFT code, 2 runs (81 atoms): 540 to 595 s each on 16 vCPUs (AMD EPYC, Intel Xeon)."]}